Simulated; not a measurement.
{"formula": "NaBaPaO4", "space_group": "Imma", "property": "effective masses", "method": {"name": "r²SCAN without spin–orbit coupling or phonons, as the bare bands' conductivity masses, averaged over each edge's carriers at 300 K", "program": "The DFT code and BoltzTraP2 26.3.1"}, "notes": ["A carrier's mass is the harmonic mean over directions.", "The distance to the next band is the least at one k-point, among the states within 0.1 eV of the edge.", "A density-of-states mass gives the effective density of states at 300 K, and can lie under the conductivity mass where a band isn't parabolic.", "In reality an actinide's 5f bands are much changed by spin–orbit coupling and by correlation, which are left out, so the figures for any edge that is made of them are only a rough guide.", "Coordinates of k are in the reciprocal axes of the conventional cell.", "The remaining notes are on the crystal's structure and ground state.", "Few compounds of Pa have been made, so a missing competing phase is likelier than usual.", "Where empty 5f levels set the gap, that in r²SCAN can be far narrower than a hybrid functional's, and we haven't tested it against measurement.", "With spin–orbit coupling a gap in r²SCAN is usually too narrow, so it needn't be nearer the real one than the gap without."], "caution": "Some of these results are doubtful; see the notes after them.", "structure": {"cell": {"a": 7.211, "b": 7.239, "c": 9.854}, "sites": [["Na", "4c", 0.25, 0.25, 0.25], ["Ba", "4e", 0, 0.25, 0.639], ["Pa", "4a", 0, 0, 0], ["O", "8h", 0, 0.0254, 0.2075], ["O", "8i", 0.1921, 0.25, 0.9927]], "relaxed_in": "r²SCAN", "starting_structure": "a calculated one from the Alexandria database"}, "values": {"electron_mass_mₑ": 3.9, "electron_masses_by_direction_mₑ": {"along b": 3.1, "along a": 3.4, "along c": 6.3}, "electron_density_of_states_mass_mₑ": 3.4, "effective_density_of_conduction_states_at_300_K_per_cm3": 1.6e+20, "conduction_bottom_at": "zone-boundary point k = (0, 0, 1)", "distance_to_the_next_conduction_band_eV": 0.21, "hole_mass_mₑ": 11, "hole_masses_by_direction_mₑ": {"along a": 5.9, "along c": 20, "along b": 21}, "hole_density_of_states_mass_mₑ": 16, "effective_density_of_valence_states_at_300_K_per_cm3": 1.6e+21, "valence_top_at": "near k = (0.56, 0.17, 0)", "distance_to_the_next_valence_band_eV": 0.0}, "ground_state": {"method": "r²SCAN", "program": "dft", "energy_above_hull_meV_per_atom": 70, "magnetic_order": "none"}, "notes_on_the_results": {"notes": ["The valence band comes within 0.02 eV of its top at a point near k = (0.55, 0, 0) too.", "HSE06 puts the conduction bottom at Γ, so the electrons' masses may differ from these.", "HSE06 puts the valence top near k = (0.55, 0, 0), so the holes' masses may differ from these."], "on_the_method": {"known_error": "We have no test on bands as narrow as its electrons' and holes', whose masses depend strongly on the functional, and whose real carriers often hop as small polarons."}}, "run_times": {"this_property": ["r²SCAN single point with band energies, 3 runs (14 atoms, 48 k-points): from 13 s (bands at 1 k-point) to 21 s (bands at 38 k-points) on 4 vCPUs (Intel Xeon), summing to 52 s.", "r²SCAN single point with band energies, 3 runs (14 atoms, 48 k-points): from 15 s to 21 s (both of those: bands at 320 k-points) on 16 vCPUs (Intel Xeon), summing to 54 s.", "BoltzTraP2, band interpolation and Boltzmann transport (14 atoms, 10 bands, 261 irreducible k-points): 6 s on 4 vCPUs (Intel Xeon).", "Together these used 18 vCPU-minutes."]}}